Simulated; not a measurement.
{"formula": "Ga4NbO8", "space_group": "C2/m", "property": "a calculation that gave no result", "of": {"calculation": "magnetocrystalline anisotropy", "settings": {"functional": "r2SCAN", "self-consistent": false}}, "method": {"name": "magnetocrystalline anisotropy, for the crystal as relaxed in r²SCAN", "program": "dft"}, "notes": ["The remaining notes are on the crystal's structure and ground state.", "r²SCAN can choose the wrong magnetic order, or give one to a crystal that really has none."], "caution": "The crystal's structure or ground state is in some doubt; see the notes after the results.", "structure": {"cell": {"a": 12.414, "b": 3.01, "c": 9.788, "beta": 125.25}, "sites": [["Ga", "4i", 0.2363, 0, 0.6282], ["Ga", "4i", 0.4603, 0, 0.2903], ["Nb", "2a", 0, 0, 0], ["O", "4i", 0.1057, 0, 0.6777], ["O", "4i", 0.1705, 0, 0.2242], ["O", "4i", 0.3551, 0, 0.5445], ["O", "4i", 0.4372, 0, 0.089]], "relaxed_in": "r²SCAN", "starting_structure": "a calculated one, made by putting other elements into a structure from the Materials Project or the Crystallography Open Database and relaxing it with the learned potential PET-OMat"}, "ground_state": {"method": "r²SCAN", "program": "dft", "energy_above_hull_meV_per_atom": 32, "magnetic_order": "antiferromagnetic"}, "notes_on_the_results": {"notes": ["The anisotropy is not settled, since second variation couldn't be solved, and self-consistent runs alone aren't made for an order of so low a symmetry. The finest k-mesh has 60 points, with a smearing of 0.05 eV.", "The remaining notes are on the crystal's structure and ground state.", "In r²SCAN, a gap as narrow as this crystal's is often half the real one, or less."]}, "run_times": {"this_calculation": ["r²SCAN single point with force-theorem magnetic anisotropy, stopped by an error (26 atoms, 60 k-points, spin-polarised): 73 s on 16 vCPUs (AMD EPYC).", "r²SCAN single point (26 atoms, 60 k-points, spin-polarised): 38 s on 16 vCPUs (AMD EPYC).", "pymatgen, Ewald sums of magnetic dipoles: 1 s on 4 vCPUs (AMD EPYC).", "Together these used 30 vCPU-minutes."]}}